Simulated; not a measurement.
{"formula": "CsK2MgBr5", "space_group": "Immm", "property": "refractive index and optical absorption", "method": {"name": "r²SCAN+rVV10 by independent particles, moved to HSE06's gap, without excitons, local fields, phonons or spin–orbit coupling", "program": "dft", "known_error": "In our tests on 54 crystals with direct gaps over 1.2 eV, it missed the refractive index measured below the gap by 3% on average, while Abbe numbers were about a quarter too high, and absorption near the edge was often only half the measured."}, "notes": ["The onsets rest on HSE06's gap, which is too narrow in such halides, and leave out excitons, which lower a real edge and so take back part of that error. In our tests on five, that gap lay from 1.5 eV under the measured edge of absorption to 0.3 above it.", "The remaining notes are on the crystal's structure and ground state.", "The gap of a halide in r²SCAN+rVV10 is typically 25 to 35% too narrow, by our tests."], "values": {"refractive_index_at_long_wavelengths": 1.69, "electronic_permittivity": 2.85, "refractive_index_at_589_nm": 1.72, "refractive_index_at_589_nm_by_polarisation": {"along a": 1.72, "along b": 1.71, "along c": 1.72}, "birefringence_at_long_wavelengths": 0.006, "birefringence_at_589_nm": 0.006, "abbe_number": 37, "onset_of_direct_absorption_at_1_per_μm_eV": 5.32, "onset_above_band_gap_eV": 0.2, "onset_of_direct_absorption_at_10_per_μm_eV": 6.22, "direct_absorption_at_589_nm_per_μm": 0, "efficiency_of_an_ideal_solar_cell_0.5_μm_thick_by_direct_absorption_percent": 0.0}, "structure": {"cell": {"a": 5.181, "b": 7.764, "c": 15.295}, "sites": [["Cs", "2a", 0, 0, 0], ["K", "4j", 0.5, 0, 0.2918], ["Mg", "2c", 0.5, 0.5, 0], ["Br", "2d", 0.5, 0, 0.5], ["Br", "8l", 0, 0.2406, 0.3727]], "relaxed_in": "r²SCAN+rVV10", "starting_structure": "a calculated one from the Alexandria database"}, "ground_state": {"method": "r²SCAN+rVV10", "program": "dft", "energy_above_hull_meV_per_atom": 28, "magnetic_order": "none"}, "notes_on_the_results": {"notes": ["Every transition is moved up by 0.59 eV, which makes the least direct gap 5.15 eV, as in HSE06. The band gap in HSE06 is 5.12 eV, and without phonons nothing is absorbed between the two.", "The transition across r²SCAN+rVV10's least direct gap, at Γ, is forbidden or nearly so: its Kane energy 2|p|²/m is under 0.01 eV. The first transition at that point whose mean Kane energy is 1 eV or more lies 0.06 eV higher.", "Some polarisation reaches 1 per μm at 5.23 eV, and at 5.58 eV all of them do, a spread of 0.35 eV. By axis, it is first reached at 5.58 eV along a, 5.23 eV along b and 5.56 eV along c.", "Up to 12 eV, the mean ε₂, smoothed by 0.1 eV, has peaks of 4.5 at 8.7 eV and 4.5 at 9.8 eV."]}, "run_times": {"this_property": ["HSE06 single point with band energies (9 atoms, 16 k-points, bands at 5 k-points): 15 s on 16 vCPUs (Intel Xeon).", "r²SCAN+rVV10 single point with independent-particle optics (9 atoms, 72 k-points, 36-point k-mesh for the optics, 89 bands, k·p interpolation between the k-points): 31 s on 4 vCPUs (Intel Xeon).", "r²SCAN+rVV10 single point with independent-particle optics (9 atoms, 72 k-points, 1 k-point for the optics, 29 empty bands): 19 s on 4 vCPUs (Intel Xeon).", "Together these used 7.3 vCPU-minutes."]}}